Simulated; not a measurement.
{"fragment": "Hf(NH3)I2", "formula": "HfH3NI2", "face": "HfN(100)", "about": "Part of a network of reactions for the thermal atomic layer deposition of HfN on itself. The slab was cut from the crystal at rev-vdW-DF2's lattice (a = 4.529 Å), and is 6.9 Å thick, with its lowest 50% of atoms held and Hf and N outermost. In rev-vdW-DF2 it had the lowest surface energy of 6 endings with the film's own formula, of 6 low-index faces that aren't polar, each in its smallest cell. In rev-vdW-DF2's tests of this slab with Cl, CO and an adatom, a finer k-mesh than the energies' moved an energy of adsorption by up to 0.02 eV (1.1%), a wider cell (where the site was the same) by 0.01 eV (0.6%), and more held layers by 0.07 eV (3.0%), where the percentages are of those energies' mean size. Its low work function can bring the program's warning of density in the vacuum, but 7.5 Å more vacuum moved the energies of NH₃, NH₂ and Br by at most 0.001 eV (0.1% of their binding). Vibrations are taken on a rigid slab, so by the reduced mass the stretch of a bond to one of its N, other than H's, can be a quarter or more too low.", "method": "Plane-wave PAW DFT. rev-vdW-DF2 made the structures and vibrations, from starts that learned potentials proposed, and r²SCAN+rVV10, optB88-vdW and RPBE are single points on those structures. optB88-vdW is close kin to rev-vdW-DF2, so their agreement shows little, and RPBE has no dispersion, so it binds large fragments too weakly. A star marks what is adsorbed. Each fragment is alone in its cell on a clean face, where a film that grows is crowded and rough. Energies are electronic, with no zero-point energy unless they say so. The slab is Hf40N40, with its lowest 40 atoms held, in a cell of 1.03 nm² by 25 Å, with a dipole correction. Its k-mesh is 2×2 shifted for structures and 3×3 for energies, which are extrapolated from a Gaussian smearing of 0.2 eV. Each energy had a search for lower electronic states. rev-vdW-DF2's also tested for a magnet, and the other methods have spin only where it found one. Free molecules and solids were relaxed in rev-vdW-DF2 too, in cells and meshes of their own, and each method has one cutoff for them and the slab. Atoms count as bonded within 1.22 times the sum of their covalent radii plus 0.1 Å, and hollows of different stacking aren't told apart. Wavenumbers are with the slab held still, so by the reduced mass the stretch of a bond to one of its atoms is too low, by up to about half where that atom is much the lighter.", "search": "The learned potential PET-MAD relaxed 112 starts, which were made by docking it at random sites. It then tried 64 changes to the lowest. Another learned potential relaxed 144 more starts. DFT relaxed 3 of the proposed structures.", "known_errors": ["Against 9 binding energies of H, O and small molecules on Ru, Rh and Ir, derived from measurements, the mean absolute error was 0.33 eV (29% of the mean size) in rev-vdW-DF2, 0.49 (43%) in r²SCAN+rVV10, 0.33 (29%) in optB88-vdW and 0.29 (25%) in RPBE. In rev-vdW-DF2, all of them were too strong. RPBE's error is mostly that of NH₃ and two alkanes, which it binds too weakly or not at all. In rev-vdW-DF2, 7 differences between them of over 0.2 eV (0.61 on average) were 25% off, and 100% had the right sign. So rev-vdW-DF2 missed our pass mark (0.2 eV and 25%, with differences under 50% off and 85% right in sign). Trends between faces are barely tested. No measured case had a halogen, a precursor or a large ligand, or was on Mo or a compound.", "In all 26 whole reactions that were checked against tabulated enthalpies (of metal halides, carbonyls and RuO₄), all four methods put the way from the gaseous precursor to the film too far uphill, by a mean 1.6 to 1.9 eV a molecule (47% to 57% of the mean size). Their spread doesn't show this error, and how it's shared among the steps is unknown.", "A random 75 early fragments were searched again, about three times as hard and from another seed. In rev-vdW-DF2 that found a state over 0.1 eV lower (3% of a mean formation energy) in 6 of them, by at most 0.8 eV. The larger ones among them had had about 50 to 65 starts on PET-MAD, where later ones have 112."], "first_starts_that_became_something_else_on_PET-MAD": {"HfI2* + NH3*": 4, "HfH(NH2)I2*": 1}, "formation_energy_eV": {"reaction": "Hf(solid) + 2 HI(g) + NH3(g) → Hf(NH3)I2* + H2(g)", "rev-vdW-DF2": -5.07, "r²SCAN+rVV10": -5.71, "optB88-vdW": -5.37, "RPBE": -3.72, "range": "1.99 eV, 40% of their mean size (0.64 eV without RPBE)", "signs": "agree"}, "in_rev-vdW-DF2": {"bonded": "Hf to 4 Hf and 1 N; I to 1 Hf (×2)", "bonds_to_the_slab_Å": {"Hf1–N(s)": [2.15], "Hf1–Hf(s)": [3.08, 3.17, 3.17, 3.22], "I2–Hf(s)": [3.0], "I3–Hf(s)": [3.0]}, "own_bonds_Å": {"Hf1–I2": 2.89, "Hf1–I3": 2.89, "Hf1–N4": 2.4, "N4–H5": 1.02, "N4–H6": 1.02, "N4–H7": 1.03}, "bader_charge_e": -0.25, "bader_charges_e": {"Hf1": 1.04, "I2": -0.65, "I3": -0.65, "N4": -1.1, "H5": 0.37, "H6": 0.37, "H7": 0.36}, "work_function_eV": {"clean": 2.87, "with_it": 2.68}, "d_band_centre_of_the_bonded_atoms_when_clean_eV": 1.44, "largest_move_of_a_slab_atom_Å": 0.14, "wavenumbers_cm-1": "28 32 45 48 85 86 90 107 118 147 147 185 296 504 561 1168 1581 1581 3301 3408 3440", "structure_Å": "Hf1 0.00 0.00 2.13; I2 -2.60 1.00 2.92; I3 2.37 -1.45 2.92; N4 0.49 0.98 4.27; H5 0.01 1.88 4.36; H6 1.49 1.15 4.35; H7 0.20 0.41 5.08; Hf(s) 0.99 1.98 -0.01; Hf(s) 2.02 -1.12 -0.05; Hf(s) -2.10 0.94 -0.05; Hf(s) -1.07 -2.14 -0.03; N(s) -0.04 -0.08 -0.01"}, "run_times": ["a search for a fragment's poses with the learned potential PET-MAD (87 atoms): 442 s on 16 vCPUs (Intel Xeon).", "relaxations with a learned potential, and not DFT (87 atoms): 24 s on one shared H100.", "rev-vdW-DF2 relaxation of a slab, 4 runs (80 to 87 atoms): 41 to 970 s each on 16 vCPUs (AMD EPYC, Intel Xeon).", "rev-vdW-DF2 single point on a slab, with a search for lower electronic states, 3 runs (80 to 87 atoms): 50 to 641 s each on 16 vCPUs (AMD EPYC, Intel Xeon).", "r²SCAN+rVV10 single point on a slab, with a search for lower electronic states, 2 runs (80 to 87 atoms): 183 to 185 s each on 16 vCPUs (AMD EPYC).", "optB88-vdW single point on a slab, with a search for lower electronic states, 2 runs (80 to 87 atoms): 68 to 138 s each on 16 vCPUs (AMD EPYC, Intel Xeon).", "RPBE single point on a slab, with a search for lower electronic states, 2 runs (80 to 87 atoms): 60 to 77 s each on 16 vCPUs (AMD EPYC).", "rev-vdW-DF2 force constants of an adsorbate by finite differences in the DFT code, 2 runs (87 atoms): 378 to 792 s each on 16 vCPUs (AMD EPYC, Intel Xeon)."]}